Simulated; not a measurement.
{"formula": "K3DyBi2Se6", "space_group": "C2/m", "property": "relaxed structure and formation energy", "method": {"name": "r²SCAN+rVV10", "program": "Our DFT code, and our DFT code for spin–orbit coupling"}, "notes": ["A learned potential took the relaxation's first steps, and DFT finished it. No distortion of lower symmetry was looked for, except any that an order of spins or orbitals brings, so the crystal may be unstable against one.", "The values with spin–orbit coupling rest on a further run, with no atom moved. All the others leave it out. In our tests on four compounds of Pb, formation energies lay 0.12 eV per atom below measured enthalpies on average without the coupling, and 0.03 below with it.", "The hull is built from a list of measured and predicted phases of these elements, in the same method. Most of those were relaxed by a learned potential and then loosely by DFT, which in a few left the potential's cell as it was.", "A label such as K1 counts that element's sites, in the structure's order.", "Our list of phases has no other structure of this formula, so none was compared.", "Dy is calculated as trivalent, with its 4f electrons held in the core, so their moment and levels are left out. Its PAW file is pslibrary's, regenerated with an added f projector that was set by agreement with VASP.", "Without spin–orbit coupling, the gap in r²SCAN+rVV10 of a compound of Pb, Bi or Po can be far wider than the real one, as it is in PbTe and Bi₂Te₃.", "With spin–orbit coupling a gap in r²SCAN+rVV10 is usually too narrow, so it needn't be nearer the real one than the gap without."], "values": {"formation_energy_eV_per_atom": -1.303, "energy_above_hull_meV_per_atom": 0, "band_gap_eV": 2.21, "gap_is_direct": false, "least_direct_gap_eV": 2.29, "density_g_per_cm3": 5.5, "volume_Å3_per_atom": 29.45, "magnetic_order_without_4f_moments": "none", "formation_energy_with_spin_orbit_eV_per_atom": -1.25, "band_gap_with_spin_orbit_eV": 1.61, "least_direct_gap_with_spin_orbit_eV": 1.7, "dimensions_of_bonding": 3, "is_polar": false, "nearest_neighbours_Å": {"Dy–Se": 2.88, "Bi–Se": 2.95, "K–Se": 3.26}, "neighbours": {"K1": "6 Se (4 at 3.26 and 2 at 3.31 Å) [KSe₆ octahedron, angles 79 to 101°]", "K2": "6 Se (2 at 3.26, 2 at 3.28 and 2 at 3.29 Å) [KSe₆ octahedron, angles 79 to 100°]", "Dy": "6 Se (4 at 2.88 and 2 at 2.89 Å) [DySe₆ octahedron]", "Bi": "6 Se at 2.95 Å [BiSe₆ octahedron, angles 85 to 93°]", "Se1": "1 Dy at 2.89 Å, 2 Bi at 2.95 Å and 3 K (2 at 3.28 and 1 at 3.31 Å)", "Se2": "1 Dy at 2.88 Å, 2 Bi at 2.95 Å and 3 K (2 at 3.26 and 1 at 3.29 Å)"}, "lowest_mixture_of_other_formulas": [{"formula": "KBiSe2", "space_group": "R-3m", "share_of_atoms": 0.667, "formation_energy_eV_per_atom": -0.928}, {"formula": "KDySe2", "space_group": "R-3m", "share_of_atoms": 0.333, "formation_energy_eV_per_atom": -2.054, "structure_is_by_analogy": true}], "energy_above_that_mixture_meV_per_atom": 0}, "structure": {"cell": {"a": 7.341, "b": 12.713, "c": 7.959, "beta": 107.89}, "sites": [["K", "2a", 0, 0, 0], ["K", "4g", 0, 0.3302, 0], ["Dy", "2d", 0, 0.5, 0.5], ["Bi", "4h", 0, 0.1663, 0.5], ["Se", "4i", 0.2451, 0, 0.7132], ["Se", "8j", 0.2337, 0.337, 0.712]], "relaxed_in": "r²SCAN+rVV10", "before_relaxation": {"source": "a calculated one from the Alexandria database", "space_group": "C2/m", "cell": {"a": 7.434, "b": 12.875, "c": 8.098, "beta": 107.81}, "sites": [["K", "2a", 0, 0, 0], ["K", "4g", 0, 0.33, 0], ["Dy", "2d", 0, 0.5, 0.5], ["Bi", "4h", 0, 0.1662, 0.5], ["Se", "4i", 0.2441, 0, 0.7099], ["Se", "8j", 0.2325, 0.337, 0.7089]]}}, "notes_on_the_results": {"notes": ["Through its 6 Se, Dy shares edges with 6 Bi. Through its 6 Se, Bi shares edges with 3 Dy and 3 Bi. That count leaves out K.", "The formation energy is relative to bcc K, hcp Dy (with weak ferromagnetic 5d moments in r²SCAN+rVV10; another order or stacking of that metal may lie slightly lower), rhombohedral Bi and trigonal Se.", "Formation energies here have false steps from one lanthanide to the next. The energy above the hull mostly cancels these steps. These calculations overstate the lanthanides' contraction. In our r²SCAN tests against measured cells, insulators' volumes were typically 2% too large with Pr or Nd and 1 to 2% too small with Dy to Tm, against 0.5% too large with Y, La or Lu.", "No moments survive from a start with parallel spins.", "The band gap is indirect, from the zone-boundary point k = (0.5, 0.5, 0) to the zone-boundary point k = (0, 0, 0.5). The least direct gap lies at the zone-boundary point k = (0, 0, 0.5). Here k is in the reciprocal axes of the conventional cell.", "The earlier builds can't add it with PAW files that hold 4f electrons in the core. The two runs' gaps are 1.61 eV with the coupling and 2.20 eV without it, and the gap that is given adds that change to the ground state's own."], "on_the_method": {"known_error": "On compounds with a large volume per atom in our tests, it missed measured formation enthalpies by 0.06 eV per atom and volumes by 1.7% on average. Its competing phases and elements may have used any of our builds. Put on one zero, their energies agreed within 0.13 meV per atom in nine of ten, but about one magnetic run in fifty ended in another state."}}, "run_times": {"relaxation_and_ground_state": ["The learned potential PET-OMat, first guess at the structure, which DFT may not use (12 atoms): 10 s on 4 vCPUs (AMD EPYC).", "Our DFT code, r²SCAN+rVV10 single point (12 atoms, 3×3×3 k-mesh, spin-polarised): 26 s on 4 vCPUs (Intel Xeon).", "Our DFT code, r²SCAN+rVV10 single point (12 atoms, 5×5×5 k-mesh): 42 s on 16 vCPUs (Intel Xeon).", "Our DFT code, r²SCAN+rVV10 relaxation (12 atoms, 3×3×3 k-mesh, 5 steps): 10 s on 16 vCPUs (Intel Xeon).", "Our DFT code, r²SCAN+rVV10 single point with band energies, 2 runs (12 atoms, 3×3×3 k-mesh): 10 s (bands at 32 k-points) and 15 s (bands at 70 k-points) on 16 vCPUs (Intel Xeon).", "Our DFT code, r²SCAN+rVV10 single point with band energies (12 atoms, 3×3×3 k-mesh, bands at 9 k-points): 24 s on 4 vCPUs (Intel Xeon).", "Our DFT code, r²SCAN+rVV10+SOC single point with band energies (12 atoms, 3×3×3 k-mesh, bands at 9 k-points, with a search for the band edges over many further k-points): 2.0 min on 4 vCPUs (Intel Xeon).", "Together these used 33 vCPU-minutes."]}}